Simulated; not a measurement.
{"formula": "RbNpVO6", "space_group": "C2", "property": "relaxed structure and formation energy", "method": {"name": "r²SCAN+U (U = 1 eV on Np and 1 eV on V)", "program": "dft", "known_error": "On 18 oxides and halides of Np and Pu in our tests, each left out of the fit of its elements' energies, it missed measured formation enthalpies by 0.04 eV per atom on average, but, partly against estimated enthalpies, it put some halides 0.05 to 0.27 too low."}, "notes": ["A learned potential took the relaxation's first steps, and DFT finished it. No distortion of lower symmetry was looked for, except any that an order of spins or orbitals brings, so the crystal may be unstable against one.", "The values with spin–orbit coupling rest on a further run, with no atom moved and the spins started along c. All the others leave it out.", "The hull is built from a list of measured and predicted phases of these elements, in the same method. Most of those were relaxed by a learned potential and then loosely by DFT, which in a few left the potential's cell as it was.", "The energies of the metals with a U, and of O₂, F₂ and Cl₂, each have a shift that is fitted to measured formation enthalpies.", "A label such as O1 counts that element's sites, in the structure's order.", "The formation energy is relative to bcc Rb, Np's fitted energy, V's fitted energy and O₂'s fitted energy.", "Our list of phases has no other structure of this formula, so none was compared.", "The moments on neptunium are the spins alone, without the orbital moment, which opposes the spin and is usually as large or larger. The real moments on neptunium, and their order, may be quite different, or they may vanish.", "Neptunium has no stable isotope, so this crystal is radioactive.", "The formation energy isn't corrected for spin–orbit coupling.", "In our tests on NpO₂ and PuO₂, the gap in r²SCAN+U was 0.9 to 1.4 eV too narrow (against the measured gaps in McCleskey et al., J. Appl. Phys. 113, 013515, 2013).", "With spin–orbit coupling a gap in r²SCAN+U is usually too narrow, so it needn't be nearer the real one than the gap without.", "r²SCAN+U can choose the wrong magnetic order, or give one to a crystal that really has none."], "caution": "Some of these results are doubtful; see the notes after them.", "structure": {"cell": {"a": 5.059, "b": 11.057, "c": 6.083, "beta": 96.33}, "sites": [["Rb", "2a", 0, 0, 0], ["Np", "2b", 0, 0.7026, 0.5], ["V", "2b", 0, 0.4214, 0.5], ["O", "4c", 0.1416, 0.5243, 0.3414], ["O", "4c", 0.2468, 0.7035, 0.7314], ["O", "4c", 0.2479, 0.8406, 0.3498]], "relaxed_in": "r²SCAN+U (U = 1 eV on Np and 1 eV on V)", "before_relaxation": {"source": "a calculated one from the Alexandria database", "space_group": "C2", "cell": {"a": 5.216, "b": 11.014, "c": 6.175, "beta": 95.28}, "sites": [["Rb", "2a", 0, 0, 0], ["Np", "2b", 0, 0.6994, 0.5], ["V", "2b", 0, 0.4148, 0.5], ["O", "4c", 0.1417, 0.5214, 0.3425], ["O", "4c", 0.2399, 0.7007, 0.7325], ["O", "4c", 0.2486, 0.8349, 0.35]]}}, "values": {"formation_energy_eV_per_atom": -2.627, "energy_above_hull_meV_per_atom": 0, "band_gap_eV": 2.07, "gap_is_direct": true, "least_direct_gap_eV": 2.07, "density_g_per_cm3": 4.61, "volume_Å3_per_atom": 18.79, "magnetic_order": "ferromagnetic", "kind_of_order_is_decided_in_this_method": false, "net_moment_μB_per_formula_unit": 1.0, "band_gap_with_spin_orbit_eV": 1.75, "dimensions_of_bonding": 3, "is_polar": true, "nearest_neighbours_Å": {"V–O": 1.7, "Np–O": 1.78, "Rb–O": 2.92}, "neighbours": {"Rb": "6 O (2 at 2.92, 2 at 2.94 and 2 at 2.98 Å) [RbO₆ octahedron, angles 78 to 109°; 2 more O at 3.67 Å]", "Np": "6 O (2 at 1.78, 2 at 2.23 and 2 at 2.34 Å, the nearest two 179° apart)", "V": "4 O (2 at 1.70 and 2 at 1.73 Å) [VO₄ tetrahedron, angles 96 to 118°]", "O1": "1 V at 1.70 Å, 1 Np at 2.34 Å and 1 Rb at 2.92 Å", "O2": "1 Np at 1.78 Å and 1 Rb at 2.98 Å", "O3": "1 V at 1.73 Å, 1 Np at 2.23 Å and 1 Rb at 2.94 Å"}, "shortest_distances_of_other_pairs_Å": {"Np–V": 3.11, "Rb–V": 3.84}, "lowest_mixture_of_other_formulas": [{"formula": "Rb3V5O14", "space_group": "P31m", "share_of_atoms": 0.489, "formation_energy_eV_per_atom": -2.413, "structure_is_from": "the Materials Project"}, {"formula": "NpO3", "space_group": "I4/mcm", "share_of_atoms": 0.267, "formation_energy_eV_per_atom": -2.846, "structure_is_by_analogy": true}, {"formula": "Rb2Np2O7", "space_group": "Imma", "share_of_atoms": 0.244, "formation_energy_eV_per_atom": -2.801, "structure_is_by_analogy": true}], "energy_above_that_mixture_meV_per_atom": -3}, "notes_on_the_results": {"notes": ["The lowest orders that were compared lie within 1 meV per magnetic atom of each other, so in this method the crystal would order only below about 10 K, if at all, unless other pairs of spins couple more strongly.", "Through its 6 O, Np shares an edge with 1 V, and corners with 2 V. Through its 4 O, V shares an edge with 1 Np, and corners with 2 Np. That count leaves out Rb.", "The magnetic order is undecided, since the lowest states are too close to rank with confidence.", "The gap depends on the order: in r²SCAN+U and on the same k-points, another state, with opposed spins and no net moment, has a gap that is 0.09 eV wider.", "Occupations of the f and d shells' natural orbitals, out of 1 for each spin, with U = 1 eV on Np and 1 eV on V: Np, majority 1.00, 0.63, 0.28, 0.27, 0.16, 0.09, 0.05 and minority 0.58, 0.24 × 2, 0.12, 0.07, 0.05, 0.01; V, 0.36, 0.35, 0.34, 0.29, 0.28 in both spins. These 5f orbitals are found without spin–orbit coupling, which would mix them, so the real states are combinations of them.", "The electrons with a U may settle in several states, and this is the lowest that a search found in this cell.", "The band gap is direct, at Γ. Both edges of the gap belong to the majority spin."]}, "run_times": {"relaxation_and_ground_state": ["The learned potential PET-OMat, first guess at the structure, which DFT may not use (9 atoms): 18 s on 4 vCPUs (AMD EPYC).", "r²SCAN+U single point, 12 runs: from 20 s (9 atoms, 36 k-points, spin-polarised, light settings) to 49 s (18 atoms, 20 k-points, spin-polarised, light settings) on 4 vCPUs (Intel Xeon), summing to 6.7 min.", "r²SCAN+U single point, 6 runs (spin-polarised): from 17 s (18 atoms, 24 k-points, light settings) to 2.2 min (18 atoms, 120 k-points) on 16 vCPUs, summing to 4.1 min.", "r²SCAN+U search for the lowest filling of the orbitals, 2 runs (9 atoms, 3×3×3 k-mesh, spin-polarised, light settings): 22 s each on 4 vCPUs (Intel Xeon).", "r²SCAN+U relaxation (9 atoms, 60 k-points, spin-polarised, 10 steps): 83 s on 16 vCPUs (Intel Xeon).", "r²SCAN+U single point with band energies, 2 runs (9 atoms, 240 k-points, spin-polarised): 30 s (bands at 21 k-points) and 57 s (bands at 128 k-points) on 16 vCPUs (Intel Xeon).", "r²SCAN+U single point with band energies (9 atoms, 45 k-points, bands at 15 k-points, spin-polarised): 67 s on 4 vCPUs (Intel Xeon).", "r²SCAN+U+SOC single point with band energies, 2 runs (9 atoms, 45 k-points): 56 s (bands at 15 k-points) and 6.0 min (with a search for the band edges over many further k-points) on 16 vCPUs (Intel Xeon).", "Together these used 4.3 vCPU-hours."]}}